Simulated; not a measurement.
{"formula": "Hg3PCl3", "space_group": "P-3m1", "property": "relaxed structure and formation energy", "method": {"name": "r²SCAN+rVV10", "program": "dft"}, "notes": ["A learned potential took the relaxation's first steps, and DFT finished it. No distortion of lower symmetry was looked for, except any that an order of spins or orbitals brings, so the crystal may be unstable against one.", "The values with spin–orbit coupling rest on a further run, with no atom moved. All the others leave it out.", "The hull is built from a list of measured and predicted phases of these elements, in the same method. Most of those were relaxed by a learned potential and then loosely by DFT, which in a few left the potential's cell as it was.", "A label such as Hg1 counts that element's sites, in the structure's order.", "Our list of phases has no other structure of this formula, so none was compared.", "The gap in r²SCAN+rVV10 is typically 20 to 30% too narrow, by our tests."], "structure": {"cell": {"a": 7.599, "c": 7.333}, "sites": [["Hg", "1a", 0, 0, 0], ["Hg", "2d", "1/3", "2/3", 0.0377], ["Hg", "3f", 0.5, 0, 0.5], ["P", "2d", "1/3", "2/3", 0.3649], ["Cl", "6i", 0.1735, 0.8265, 0.8108]], "relaxed_in": "r²SCAN+rVV10", "before_relaxation": {"source": "a calculated one, made by putting other elements into a structure from the Materials Project or the Crystallography Open Database and relaxing it with the learned potential PET-OMat", "space_group": "P-3m1", "cell": {"a": 7.848, "c": 7.319}, "sites": [["Hg", "1a", 0, 0, 0], ["Hg", "2d", "1/3", "2/3", 0.0382], ["Hg", "3f", 0.5, 0, 0.5], ["P", "2d", "1/3", "2/3", 0.3715], ["Cl", "6i", 0.1736, 0.8264, 0.8145]]}}, "values": {"formation_energy_eV_per_atom": -0.621, "energy_above_hull_meV_per_atom": 37, "cohesive_energy_eV_per_atom": 2.01, "band_gap_eV": 1.88, "gap_is_direct": true, "least_direct_gap_eV": 1.88, "density_g_per_cm3": 6.69, "volume_Å3_per_atom": 26.19, "magnetic_order": "none", "formation_energy_with_spin_orbit_eV_per_atom": -0.622, "band_gap_with_spin_orbit_eV": 1.82, "least_direct_gap_with_spin_orbit_eV": 1.82, "dimensions_of_bonding": 3, "is_polar": false, "nearest_neighbours_Å": {"Hg–P": 2.4, "Hg–Cl": 2.67}, "neighbours": {"Hg1": "6 Cl at 2.67 Å [HgCl₆ octahedron, angles 84 to 96°]", "Hg2": "1 P at 2.40 Å and 3 Cl at 2.68 Å [HgPCl₃, with angles of 86 and 128°]", "Hg3": "2 P at 2.41 Å (180° apart) and 4 Cl at 3.13 Å", "P": "4 Hg (1 at 2.40 and 3 at 2.41 Å)", "Cl": "4 Hg (1 at 2.67, 1 at 2.68 and 2 at 3.13 Å, the nearest two 110° apart)"}, "shortest_distances_of_other_pairs_Å": {"Hg–Hg": 3.8}, "lowest_mixture_of_other_formulas": [{"formula": "Hg2PCl2", "space_group": "C2/m", "share_of_atoms": 0.714, "formation_energy_eV_per_atom": -0.626, "structure_is_from": "the Materials Project"}, {"formula": "HgCl", "space_group": "I4/mmm", "share_of_atoms": 0.286, "formation_energy_eV_per_atom": -0.738, "structure_is_from": "the Materials Project"}], "energy_above_that_mixture_meV_per_atom": 37}, "notes_on_the_results": {"notes": ["Through its 6 Cl, Hg1 shares corners with 18 Hg (Hg–Cl–Hg 110 to 131°). Through its 1 P and 3 Cl, Hg2 shares edges with 3 Hg, and corners with 6 Hg (Hg–P/Cl–Hg 110 to 114°). Through its 2 P and 4 Cl, Hg3 shares edges with 6 Hg, and corners with 6 Hg (Hg–P/Cl–Hg 114 to 131°).", "The formation energy is relative to solid Hg, black P (measured enthalpies usually start from red P or else from white P, which lies higher) and Cl₂ molecules.", "The relaxed crystal is itself among the listed phases, one built by analogy with a form of Cd₃PCl₃.", "No moments survive from a start with parallel spins.", "The band gap is direct, at Γ."], "on_the_method": {"known_error": "On compounds with a large volume per atom in our tests, it missed measured formation enthalpies by 0.06 eV per atom and volumes by 1.7% on average. Its competing phases and elements may have used any of our builds. Put on one zero, their energies agreed within 0.13 meV per atom in nine of ten, but about one magnetic run in fifty ended in another state."}}, "run_times": {"relaxation_and_ground_state": ["r²SCAN+rVV10 single point, 3 runs (14 atoms): from 12 s (18 k-points) to 29 s (3×3×3 k-mesh, spin-polarised) on 4 vCPUs (Intel Xeon), summing to 68 s.", "r²SCAN+rVV10 relaxation (14 atoms, 3×3×3 k-mesh, 6 steps): 30 s on 4 vCPUs (Intel Xeon).", "r²SCAN+rVV10 single point with band energies (14 atoms, 36 k-points, bands at 39 k-points): 10 s on 16 vCPUs (Intel Xeon).", "r²SCAN+rVV10 single point with band energies (14 atoms, 36 k-points, bands at 4 k-points): 18 s on 4 vCPUs (Intel Xeon).", "r²SCAN+rVV10+SOC single point with band energies (14 atoms, 18 k-points, bands at 9 k-points): 5 s on 16 vCPUs (AMD EPYC).", "Together these used 12 vCPU-minutes."]}}